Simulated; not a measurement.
{"formula": "VCo2Pt6", "space_group": "C2/m", "property": "Bader charges", "method": {"name": "r²SCAN, with Bader's analysis of the density", "program": "our DFT code", "known_error": "In our tests on over 100 crystals, our DFT code's and VASP's mean charges of an element differed by 0.01 e in the median, and by about 0.3 e at most, in perchlorates, where our DFT code's match a calculation with all the electrons."}, "notes": ["Sites are numbered by element in the order of the structure's list, and are given only where an element's atoms differ by 0.05 e or more.", "A Bader charge is not an oxidation state: in a salt it's usually smaller, and in an alloy it also counts how the atoms share the space.", "Our own script averages the atoms' charges, and gives any maximum of the density on a bond between two like atoms of a non-metal or metalloid to those atoms.", "Electrons between the atoms, as in an electride, count as an atom's unless the density has a maximum there.", "The values leave out spin–orbit coupling.", "The remaining notes are on the crystal's structure and ground state.", "r²SCAN puts the magnetic metals Cr, Fe and Co too low in energy beside many of their compounds, so one that has been made can seem unstable, most of all where that element is among its competing phases.", "r²SCAN can give a metal moments that are too large, or that the real one lacks, and can choose the wrong order."], "caution": "The crystal's structure or ground state is in some doubt; see the notes after the results.", "structure": {"cell": {"a": 8.557, "b": 3.851, "c": 8.192, "beta": 108.46}, "sites": [["V", "2a", 0, 0, 0], ["Co", "4i", 0.3349, 0, 0.7771], ["Pt", "4i", 0.0006, 0, 0.6815], ["Pt", "4i", 0.3329, 0, 0.444], ["Pt", "4i", 0.3372, 0, 0.1022]], "relaxed_in": "r²SCAN", "starting_structure": "a calculated one from the Alexandria database"}, "values": {"mean_charges_e": {"V": 1.36, "Co": 0.55, "Pt": -0.41}, "charges_of_unlike_sites_e": {"Pt1": -0.38, "Pt2": -0.22, "Pt3": -0.62}, "mean_basin_volumes_Å3": {"V": 9.1, "Co": 10.2, "Pt": 16.4}}, "ground_state": {"method": "r²SCAN", "program": "our DFT code", "energy_above_hull_meV_per_atom": 65, "magnetic_order": "ferrimagnetic"}, "notes_on_the_results": {"notes": ["The remaining notes are on the crystal's structure and ground state.", "The crystal lies 65 meV per atom above another structure of this formula, one built by analogy with a form of Co₂NiPt₆, in space group Fmmm."]}, "run_times": {"this_property": ["Our DFT code, r²SCAN single point with Bader charges (9 atoms, 675 k-points, spin-polarised): 2.2 min on 16 vCPUs (Intel Xeon)."]}}